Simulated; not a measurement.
{"formula": "Li3Co3(PO4)4", "space_group": "P1", "property": "effective masses", "method": {"name": "r²SCAN+U without spin–orbit coupling or phonons, as the bare bands' conductivity masses, averaged over each edge's carriers at 300 K", "program": "The DFT code and BoltzTraP2 26.3.1"}, "notes": ["A carrier's mass is the harmonic mean over directions.", "The distance to the next band is the least at one k-point, among the states within 0.1 eV of the edge.", "A density-of-states mass is that of one band with both spins which would hold as many carriers.", "The moments are held in their order, which a real crystal may have lost at 300 K. Another order, even of nearly the same energy, can halve or double a heavy mass.", "Values are capped at 50 mₑ. A heavier mass is only rough, and the interpolation's noise can make it far too light.", "These masses can depend strongly on the U, and with the same U two codes differed by a quarter in one of our tests. Real carriers in such a crystal may hop as small polarons, which are left out.", "Coordinates of k are in the reciprocal axes of the conventional cell.", "The remaining notes are on the crystal's structure and ground state.", "In our tests on oxides, the gap in r²SCAN with a U missed measured ones by 0.5 eV on average, and was about as often too wide as too narrow.", "r²SCAN+U can choose the wrong magnetic order, or give one to a crystal that really has none."], "caution": "Some of these results are doubtful; see the notes after them.", "values": {"electron_mass_mₑ": 19, "electron_masses_by_direction_mₑ": {"at 15° from the normal to the bc plane": 12, "at 23° from b": 21, "at 18° from the normal to the ab plane": 37}, "electron_density_of_states_mass_mₑ": 9.0, "effective_density_of_conduction_states_at_300_K_per_cm3": 6.8e+20, "conduction_bottom_at": "zone-boundary point k = (0.5, 0, 0.5)", "distance_to_the_next_conduction_band_of_its_spin_eV": 0.27, "distance_to_the_conduction_bottom_of_the_other_spin_eV": 0.38, "hole_mass_mₑ": 14, "hole_masses_by_direction_mₑ": {"at 12° from a": 6.8, "at 12° from the normal to the ac plane": 21, "along c": "over 50"}, "hole_density_of_states_mass_mₑ": 7.0, "effective_density_of_valence_states_at_300_K_per_cm3": 4.7e+20, "valence_top_at": "zone-boundary point k = (0, 0.5, 0.5)", "distance_to_the_next_valence_band_of_its_spin_eV": 0.09, "distance_to_the_valence_top_of_the_other_spin_eV": 0.03}, "structure": {"cell": {"a": 5.034, "b": 7.507, "c": 7.801, "alpha": 88.13, "beta": 89.48, "gamma": 86.64}, "sites": [["Li", "1a", 0, 0, 0], ["Li", "1a", 0.1823, 0.8163, 0.729], ["Li", "1a", 0.7035, 0.3043, 0.5025], ["Co", "1a", 0.0868, 0.9307, 0.3755], ["Co", "1a", 0.4622, 0.5068, 0.2315], ["Co", "1a", 0.5938, 0.4005, 0.8504], ["P", "1a", 0.0404, 0.6029, 0.061], ["P", "1a", 0.1357, 0.2132, 0.6709], ["P", "1a", 0.5536, 0.1063, 0.1684], ["P", "1a", 0.6225, 0.7143, 0.5559], ["O", "1a", 0.032, 0.7546, 0.9358], ["O", "1a", 0.0481, 0.1609, 0.4879], ["O", "1a", 0.1457, 0.0556, 0.7926], ["O", "1a", 0.1459, 0.6546, 0.2425], ["O", "1a", 0.2725, 0.4563, 0.027], ["O", "1a", 0.2838, 0.0194, 0.1748], ["O", "1a", 0.4076, 0.8587, 0.5095], ["O", "1a", 0.4093, 0.2967, 0.6612], ["O", "1a", 0.5398, 0.2632, 0.2914], ["O", "1a", 0.5506, 0.6392, 0.7365], ["O", "1a", 0.6281, 0.1743, 0.9863], ["O", "1a", 0.6358, 0.5594, 0.4293], ["O", "1a", 0.7726, 0.5148, 0.071], ["O", "1a", 0.7733, 0.9668, 0.2236], ["O", "1a", 0.8973, 0.7946, 0.5522], ["O", "1a", 0.9257, 0.3604, 0.7233]], "relaxed_in": "r²SCAN+U (U = 2.3 eV on Co)", "starting_structure": "a calculated one from the Alexandria database"}, "ground_state": {"method": "r²SCAN+U", "program": "dft", "energy_above_hull_meV_per_atom": 43, "magnetic_order": "ferrimagnetic", "kind_of_order_is_decided_in_this_method": false}, "notes_on_the_results": {"notes": ["Holes, whose edge lies at the zone-boundary point k = (0, 0.5, 0.5): 6.85 mₑ at 12° from a, 21.2 at 12° from the normal to the ac plane and 60 along c, with a harmonic mean of 14.3. Their density-of-states mass, that of one band with both spins which would hold as many carriers as all their valleys do, is 7.01 mₑ. At the edge's own wavevector, the next band of its spin lies 0.26 eV lower. Among the states within 0.1 eV of the edge, that vertical distance falls to about 0.09 eV. The other spin's edge lies about 0.03 eV lower.", "The gap of these bands, 1.02 eV, is well under HSE06's, 2.37, but HSE06 can overstate the gaps of such compounds, so either may be the nearer.", "The remaining notes are on the crystal's structure and ground state.", "Started from a learned potential's guess instead, DFT relaxes the crystal into another form, with space group P1 and 11.50 Å³ per atom, which is 4 meV per atom lower.", "Another structure of this formula, one from the Materials Project in space group P2_1, lies 7 meV per atom below the crystal."], "on_the_method": {"known_error": "We have no test on magnets or on bands as narrow as its electrons' and holes', whose masses depend strongly on the functional and the U, and whose real carriers often hop as small polarons."}}, "run_times": {"this_property": ["r²SCAN+U single point with band energies, 5 runs (26 atoms, 144 k-points, spin-polarised): from 55 s (bands at 98 k-points) to 4.9 min (bands at 320 k-points) on 16 vCPUs, summing to 13 min.", "BoltzTraP2, band interpolation and Boltzmann transport (26 atoms, 12 bands, 364 irreducible k-points): 11 s on 4 vCPUs (AMD EPYC).", "Together these used 3.5 vCPU-hours."]}}